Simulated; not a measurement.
{"formula": "C6H2K2N2O4", "space_group": "Pnma", "property": "spin–orbit splittings at the band edges", "method": {"name": "r²SCAN with spin–orbit coupling", "program": "dft", "known_error": "In our tests on 11 semiconductors with no atom heavier than tellurium, r²SCAN's split-off energies were typically 5% under the measured ones (in Carrier and Wei, arXiv:cond-mat/0403409), while its gaps are usually too narrow, and its spin splittings have had only one test against measurement (Sakano et al., arXiv:1205.3005)."}, "notes": ["The bands, and so the gap, were made self-consistent with spin–orbit coupling, with no atom moved.", "The crystal has an inversion, which with time reversal keeps every level twofold, so no band's spins are split.", "The remaining notes are on the crystal's structure and ground state.", "The gap in r²SCAN+rVV10 is typically 20 to 30% too narrow, by our tests."], "values": {"r²SCAN_gap_without_the_coupling_eV": 2.63, "r²SCAN_gap_with_the_coupling_eV": 2.63, "valence_top_at": "Γ", "conduction_bottom_at": "Γ", "valence_spin_splitting_meV": 0, "valence_spin_splitting_coefficient_α_eV_Å": 0, "conduction_spin_splitting_meV": 0, "conduction_spin_splitting_coefficient_α_eV_Å": 0}, "structure": {"cell": {"a": 6.587, "b": 18.138, "c": 6.279}, "sites": [["K", "8d", 0.0065, 0.0599, 0.2485], ["C", "4c", 0.2188, 0.25, 0.7754], ["C", "4c", 0.3076, 0.25, 0.1869], ["C", "8d", 0.2439, 0.1104, 0.77], ["C", "8d", 0.2531, 0.6845, 0.3855], ["O", "8d", 0.2441, 0.0534, 0.8847], ["O", "8d", 0.2458, 0.1133, 0.5711], ["N", "8d", 0.2103, 0.6844, 0.5939], ["H", "4c", 0.1819, 0.25, 0.6081], ["H", "4c", 0.3439, 0.25, 0.3556]], "relaxed_in": "r²SCAN+rVV10", "starting_structure": "a measured one from the Crystallography Open Database"}, "ground_state": {"method": "r²SCAN+rVV10", "program": "dft", "energy_above_hull_meV_per_atom": 158, "magnetic_order": "none"}, "notes_on_the_results": {"notes": ["Without the coupling, neither edge is a threefold level that lies clear of the other bands, so no split-off energy is given."]}, "run_times": {"this_property": ["r²SCAN single point (64 atoms, 12 k-points): 22 s on 4 vCPUs (AMD EPYC).", "r²SCAN single point (64 atoms, 50 k-points): 13 s on 16 vCPUs (AMD EPYC).", "r²SCAN single point with band energies, 2 runs (64 atoms, 12 k-points): 9 s (bands at 4 k-points) and 20 s (bands at 36 k-points) on 16 vCPUs (AMD EPYC).", "r²SCAN+SOC single point with band energies (64 atoms, 12 k-points, with a search for the band edges over many further k-points): 31 s on 16 vCPUs (AMD EPYC).", "Together these used 21 vCPU-minutes."]}}